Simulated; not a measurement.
{"formula": "Sr3TbRhO6", "space_group": "R-3c", "property": "infrared spectrum", "method": {"name": "r²SCAN, from the harmonic vibrations at Γ and the Born charges", "program": "our DFT code", "known_error": "In our tests of r²SCAN on 200 measured infrared and Raman lines of 41 crystals, half of the frequencies were within 1.6% and nine in ten within 7%, soft ones worst, but no intensity was compared with a measurement; none of those tests used our PAW files with 4f in the core."}, "notes": ["By symmetry, the optical modes are 4A1g + 10Eg, seen in Raman spectra alone; 6A2u + 11Eu, seen in infrared spectra alone; and 5A1u + 6A2g, seen in neither.", "Only a few kinds of bond are examined in naming a mode's motion, so it may also stretch others.", "The lines are at their harmonic, transverse frequencies. Stability away from Γ wasn't calculated. Intensities are areas, averaged over directions and for a mole of the formula as it's written. A relative one has the largest as 100, and is null where symmetry forbids the line. Brackets give the direction of the field that is absorbed. Only the main shares of the kinetic energy are given.", "The remaining notes are on the crystal's structure and ground state.", "Tb is calculated as trivalent, with its 4f electrons held in the core, so their moment and levels are left out. Its PAW file is pslibrary's, regenerated with an added f projector that was set by agreement with VASP.", "Tb's filled 4f level can really lie above the anions' bands, and narrow the gap greatly.", "The gap in r²SCAN is usually too narrow, unless a real 4f level lies inside it."], "caution": "Some of these results are doubtful; see the notes after them.", "values": {"infrared_active_lines": 17, "strongest_line_cm-1": 483, "its_intensity_km_per_mol": 1535, "total_intensity_km_per_mol": 6488, "highest_polar_longitudinal_frequency_cm-1": 595, "lines": [{"frequency_cm-1": 94, "symmetry": "Eg", "relative_intensity": null, "raman_active": true, "kinetic_energy": "Tb 64%, Sr 27%"}, {"frequency_cm-1": 112, "symmetry": "A2g", "relative_intensity": null, "raman_active": false, "kinetic_energy": "Sr 77%, Tb 22%"}, {"frequency_cm-1": 114, "symmetry": "A2u (∥ c)", "relative_intensity": 0, "raman_active": false, "kinetic_energy": "Sr 78%, Tb 20%"}, {"frequency_cm-1": 119, "symmetry": "Eg", "relative_intensity": null, "raman_active": true, "kinetic_energy": "Sr 91%"}, {"frequency_cm-1": 121, "symmetry": "A1g", "relative_intensity": null, "raman_active": true, "kinetic_energy": "Sr 99%"}, {"frequency_cm-1": 125, "symmetry": "Eu (⊥ c)", "relative_intensity": 0, "raman_active": false, "kinetic_energy": "Sr 97%"}, {"frequency_cm-1": 132, "symmetry": "A2u (∥ c)", "relative_intensity": 3, "raman_active": false, "kinetic_energy": "Sr 73%"}, {"frequency_cm-1": 142, "symmetry": "A2g", "relative_intensity": null, "raman_active": false, "kinetic_energy": "Sr 72%, Tb 23%"}, {"frequency_cm-1": 144, "symmetry": "Eu (⊥ c)", "relative_intensity": 2, "raman_active": false, "kinetic_energy": "Rh 44%, Sr 28%, O 20%"}, {"frequency_cm-1": 153, "symmetry": "Eg", "relative_intensity": null, "raman_active": true, "kinetic_energy": "Sr 94%"}, {"frequency_cm-1": 160, "symmetry": "Eu (⊥ c)", "relative_intensity": 0, "raman_active": false, "kinetic_energy": "Tb 38%, Rh 25%, Sr 24%"}, {"frequency_cm-1": 167, "symmetry": "Eu (⊥ c)", "relative_intensity": 57, "raman_active": false, "kinetic_energy": "Sr 50%, Rh 30%, O 16%"}, {"frequency_cm-1": 168, "symmetry": "A1u", "relative_intensity": null, "raman_active": false, "kinetic_energy": "Sr 96%"}, {"frequency_cm-1": 186, "symmetry": "A2g", "relative_intensity": null, "raman_active": false, "kinetic_energy": "O 51%, Tb 30%, Sr 18%"}, {"frequency_cm-1": 187, "symmetry": "Eu (⊥ c)", "relative_intensity": 16, "raman_active": false, "kinetic_energy": "Sr 57%, Tb 17%, Rh 17%"}, {"frequency_cm-1": 200, "symmetry": "Eg", "relative_intensity": null, "raman_active": true, "kinetic_energy": "Sr 85%"}, {"frequency_cm-1": 211, "symmetry": "A2g", "relative_intensity": null, "raman_active": false, "kinetic_energy": "O 54%, Sr 32%"}, {"frequency_cm-1": 218, "symmetry": "A1g", "relative_intensity": null, "raman_active": true, "kinetic_energy": "O 100%"}, {"frequency_cm-1": 222, "symmetry": "A1u", "relative_intensity": null, "raman_active": false, "kinetic_energy": "Rh 74%, O 23%"}, {"frequency_cm-1": 225, "symmetry": "A2u (∥ c)", "relative_intensity": 55, "raman_active": false, "kinetic_energy": "Tb 34%, Rh 31%, O 30%"}, {"frequency_cm-1": 246, "symmetry": "A2u (∥ c)", "relative_intensity": 4, "raman_active": false, "kinetic_energy": "O 92%"}, {"frequency_cm-1": 258, "symmetry": "Eg", "relative_intensity": null, "raman_active": true, "kinetic_energy": "O 97%"}, {"frequency_cm-1": 288, "symmetry": "A1u", "relative_intensity": null, "raman_active": false, "kinetic_energy": "O 96%"}, {"frequency_cm-1": 304, "symmetry": "Eu (⊥ c)", "relative_intensity": 5, "raman_active": false, "kinetic_energy": "O 87%"}, {"frequency_cm-1": 315, "symmetry": "Eg", "relative_intensity": null, "raman_active": true, "kinetic_energy": "O 91%"}, {"frequency_cm-1": 342, "symmetry": "Eu (⊥ c)", "relative_intensity": 11, "raman_active": false, "kinetic_energy": "O 86%"}, {"frequency_cm-1": 369, "symmetry": "Eg", "relative_intensity": null, "raman_active": true, "kinetic_energy": "O 95%"}, {"frequency_cm-1": 378, "symmetry": "Eu (⊥ c)", "relative_intensity": 0, "raman_active": false, "kinetic_energy": "O 89%"}, {"frequency_cm-1": 388, "symmetry": "Eg", "relative_intensity": null, "raman_active": true, "kinetic_energy": "O 99%"}, {"frequency_cm-1": 390, "symmetry": "A2g", "relative_intensity": null, "raman_active": false, "kinetic_energy": "O 89%"}, {"frequency_cm-1": 397, "symmetry": "A2u (∥ c)", "relative_intensity": 96, "raman_active": false, "kinetic_energy": "O 75%, Rh 23%"}, {"frequency_cm-1": 411, "symmetry": "Eu (⊥ c)", "relative_intensity": 7, "raman_active": false, "kinetic_energy": "O 97%"}, {"frequency_cm-1": 449, "symmetry": "A2u (∥ c)", "relative_intensity": 23, "raman_active": false, "kinetic_energy": "O 83%", "motion": "stretches Rh–O"}, {"frequency_cm-1": 477, "symmetry": "A1u", "relative_intensity": null, "raman_active": false, "kinetic_energy": "O 80%, Rh 20%", "motion": "stretches Rh–O"}, {"frequency_cm-1": 483, "symmetry": "Eu (⊥ c)", "relative_intensity": 100, "raman_active": false, "kinetic_energy": "O 79%, Rh 19%", "motion": "stretches Rh–O"}, {"frequency_cm-1": 485, "symmetry": "A1g", "relative_intensity": null, "raman_active": true, "kinetic_energy": "O 100%"}, {"frequency_cm-1": 514, "symmetry": "Eg", "relative_intensity": null, "raman_active": true, "kinetic_energy": "O 100%", "motion": "stretches Rh–O"}, {"frequency_cm-1": 525, "symmetry": "Eu (⊥ c)", "relative_intensity": 42, "raman_active": false, "kinetic_energy": "O 86%", "motion": "stretches Rh–O"}, {"frequency_cm-1": 533, "symmetry": "Eg", "relative_intensity": null, "raman_active": true, "kinetic_energy": "O 99%", "motion": "stretches Rh–O"}, {"frequency_cm-1": 536, "symmetry": "A1u", "relative_intensity": null, "raman_active": false, "kinetic_energy": "O 100%"}, {"frequency_cm-1": 545, "symmetry": "A2g", "relative_intensity": null, "raman_active": false, "kinetic_energy": "O 100%", "motion": "stretches Rh–O"}, {"frequency_cm-1": 578, "symmetry": "A1g", "relative_intensity": null, "raman_active": true, "kinetic_energy": "O 100%", "motion": "stretches Rh–O"}]}, "structure": {"cell": {"a": 9.785, "c": 11.35}, "sites": [["Sr", "18e", 0.3695, 0, 0.25], ["Tb", "6a", 0, 0, 0.25], ["Rh", "6b", 0, 0, 0], ["O", "36f", 0.0226, 0.1796, 0.3884]], "relaxed_in": "r²SCAN", "starting_structure": "a calculated one from the Materials Project"}, "ground_state": {"method": "r²SCAN", "program": "our DFT code", "energy_above_hull_meV_per_atom": 0, "magnetic_order_without_4f_moments": "none"}, "notes_on_the_results": {"notes": ["The second strongest line, at 397 cm⁻¹, is 96% as strong as the strongest, so a small error could make them change places.", "The Born charges, as means over directions and each element's atoms, are 2.63 for Sr, 3.59 for Tb, 1.40 for Rh and −2.15 for O. A line's dipole needn't follow from the mean Born charges, since their principal values run from 2.26 to 6.26 for Tb and from −2.89 to −1.48 for O."]}, "run_times": {"this_property": ["Our DFT code, r²SCAN DFPT Γ-point phonons, permittivity and Born charges with their ground state (22 atoms, 54 k-points, 96-point k-mesh for the field's response in a reduced basis): 7.9 min on 16 vCPUs (AMD EPYC)."]}}